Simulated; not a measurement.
{"formula": "Mg2SnO4", "space_group": "Pbam", "property": "spin–orbit splittings at the band edges", "method": {"name": "r²SCAN with spin–orbit coupling", "program": "dft", "known_error": "In our tests on 11 semiconductors with no atom heavier than tellurium, r²SCAN's split-off energies were typically 5% under the measured ones (in Carrier and Wei, arXiv:cond-mat/0403409), while its gaps are usually too narrow, and its spin splittings have had only one test against measurement (Sakano et al., arXiv:1205.3005)."}, "notes": ["The bands, and so the gap, were made self-consistent with spin–orbit coupling, with no atom moved.", "The crystal has an inversion, which with time reversal keeps every level twofold, so no band's spins are split.", "The remaining notes are on the crystal's structure and ground state.", "The gap in r²SCAN is typically 20 to 30% too narrow, by our tests."], "caution": "The crystal's structure or ground state is in some doubt; see the notes after the results.", "structure": {"cell": {"a": 5.149, "b": 9.828, "c": 3.069}, "sites": [["Mg", "4g", 0.0191, 0.288, 0], ["Sn", "2b", 0, 0, 0.5], ["O", "4g", 0.2097, 0.0886, 0], ["O", "4h", 0.2196, 0.8243, 0.5]], "relaxed_in": "r²SCAN", "starting_structure": "a calculated one from the Alexandria database"}, "values": {"r²SCAN_gap_without_the_coupling_eV": 3.74, "r²SCAN_gap_with_the_coupling_eV": 3.75, "valence_top_at": "Γ", "conduction_bottom_at": "Γ", "valence_spin_splitting_meV": 0, "valence_spin_splitting_coefficient_α_eV_Å": 0, "conduction_spin_splitting_meV": 0, "conduction_spin_splitting_coefficient_α_eV_Å": 0}, "ground_state": {"method": "r²SCAN", "program": "dft", "energy_above_hull_meV_per_atom": 43, "magnetic_order": "none"}, "notes_on_the_results": {"notes": ["Without the coupling, neither edge is a threefold level that lies clear of the other bands, so no split-off energy is given.", "The remaining notes are on the crystal's structure and ground state.", "The crystal lies 43 meV per atom above another structure of this formula, one from Alexandria in space group P4_122."]}, "run_times": {"this_property": ["r²SCAN+SOC single point with band energies (14 atoms, 64 k-points, with a search for the band edges over many further k-points): 9 s on 16 vCPUs (AMD EPYC)."]}}